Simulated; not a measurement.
{"formula": "Cu2WO4", "space_group": "P-1", "property": "point defect", "of": {"defect": "O vacancy", "site": ["O", "2i", 0.489, 0.4536, 0.658]}, "method": {"name": "r²SCAN supercell at one k-point, searched from several starting structures in PBEsol, corrected for its size, and set against HSE06's band edges", "program": "VASP 6.6.1, with our DFT code for the band edges and the permittivity, and pydefect 0.10.1 for the correction", "known_error": "Seven anion vacancies' levels were 0.6 eV from measured ones on average; formation energies were 0.5 eV off for Schottky and Frenkel pairs, nearly all in halides, and a like calculation of neutral oxygen vacancies was 0.8 eV off."}, "notes": ["The remaining notes are on the crystal's structure and ground state.", "r²SCAN binds monovalent Cu in oxides too weakly against divalent Cu and the metal, by about 0.1 eV for each Cu atom in our test against measurement. So it makes Cu₂O unstable against CuO and Cu, though the real one is stable.", "r²SCAN puts Cu's and Ag's filled d levels too high, so such a compound's gap is typically 0.8 to 1.5 eV too narrow, and can close."], "caution": "Some of these results are doubtful; see the notes after them.", "structure": {"cell": {"a": 5.861, "b": 7.89, "c": 8.142, "alpha": 110.19, "beta": 95.1, "gamma": 93}, "sites": [["Cu", "1a", 0, 0, 0], ["Cu", "1b", 0, 0, 0.5], ["Cu", "2i", 0.1283, 0.3617, 0.0481], ["Cu", "2i", 0.143, 0.2423, 0.3368], ["Cu", "2i", 0.2193, 0.7041, 0.4013], ["W", "2i", 0.3475, 0.638, 0.7747], ["W", "2i", 0.4913, 0.072, 0.8201], ["O", "2i", 0.1341, 0.6645, 0.6025], ["O", "2i", 0.1389, 0.5415, 0.8754], ["O", "2i", 0.2493, 0.0652, 0.6696], ["O", "2i", 0.2801, 0.8215, 0.2472], ["O", "2i", 0.2921, 0.9226, 0.9488], ["O", "2i", 0.4196, 0.2871, 0.0086], ["O", "2i", 0.4342, 0.1735, 0.2867], ["O", "2i", 0.489, 0.4536, 0.658]], "relaxed_in": "r²SCAN", "starting_structure": "a calculated one from the Materials Project"}, "values": {"host_band_gap_eV": 2.34, "stable_charges": [1, 0], "further_charges_may_be_stable": true, "transition_levels": [{"charges": "+1/0", "above_valence_band_eV": 1.14, "below_conduction_band_eV": 1.19}], "formation_energy_with_fermi_level_at_valence_band_top_eV": {"+1": 1.7, "0": 2.85}, "formation_energy_with_fermi_level_in_mid_gap_eV": 2.85, "growth_for_these_energies": {"favours_the_defect": "most", "chemical_potentials_from_elements_at_0_K_eV": {"O": -1.54}, "in_equilibrium_with": ["the phases into which the crystal would decompose, in its place", "elemental Cu", "solid WO₃ from the Materials Project"]}, "unpaired_electrons": {"+1": 1, "0": 0}, "capture_of_a_carrier": {"charge_before": 1, "captures": "electron", "zero_phonon_line_eV": 1.19, "relaxation_energy_eV": 0.45, "mean_phonon_energy_meV": 43, "huang_rhys_factor": 10.4, "classical_barrier_to_nonradiative_capture_eV": 0.31, "emission_peak_if_radiative_eV": 0.75, "emission_width_at_300_K_eV": 0.4}}, "ground_state": {"method": "r²SCAN", "program": "our DFT code", "energy_above_hull_meV_per_atom": 54, "magnetic_order": "none"}, "notes_on_the_results": {"notes": ["Charges from +2 to 0 were calculated, in a supercell of 84 atoms whose images lie 10.1 Å apart. There, at one mean-value k-point, away from Γ, VASP relaxed nine defect structures with PBEsol, and then, with r²SCAN, the best at each charge that the defect held. A relaxation stops, often at its first step in the second functional, once it is predicted to gain under 4 meV more in the first or 8 meV in the second, and that gain is counted. One that runs out of steps may have up to 50 meV left. The size correction (after Kumagai and Oba) uses a static permittivity of 10.8 to 12.5 by axis. Of three sites it is on the one that is lowest at a charge of +2, by 0.41 and 0.98 eV in PBEsol. Its other charges were started only there, and on another site its levels may differ. Of the eight sites that O has, only three were calculated.", "Aligned by the mean electrostatic potential, HSE06's valence-band top lies 0.76 eV below r²SCAN's, and its conduction-band bottom 0.28 eV above r²SCAN's, whose gap is 1.29 eV with the supercell's settings. These values leave out spin–orbit coupling, which narrows the ground state's gap by 0.05 eV. Unless it is said below, a deep level stays put while those edges move, so its depth changes by that edge's shift.", "At a charge of +1, with one unpaired electron and 64% of the atoms' spin on one W, its nearest W (at first 1.74 Å away) moves about 0.6 Å outwards. At a charge of 0, its nearest W (at first 1.74 Å away) moves about 0.55 Å outwards.", "These energies put the crystal 54 meV per atom above its competing phases of other formulas, so it is taken as level with them, which narrows the chemical potentials' range or fixes them.", "At a charge of +1 the defect can capture an electron from the conduction-band bottom, which frees 1.19 eV. The atoms then move, by 3.9 amu^½ Å in mass-weighted distance, and give 0.45 eV to phonons, so the emission peaks at 0.75 eV. Of that relaxation, 0.11 eV is the correction for the cell's size, mostly for the ions' polarisation beyond it. The motion and its forces are only those within the cell. By the forces that set off that motion, the phonons' mean energy is 43 meV, and so the Huang–Rhys factor is 10. That makes the band 0.33 eV wide at half its height in the cold, and 0.40 eV at 300 K. The two states' parabolas cross 0.31 eV up, which is the classical barrier to capture without light. Any error in HSE06's gap passes into these energies. Stiff modes rule the phonons' mean energy, so the Huang–Rhys factor is a lower bound. In our tests in GaN, this method's emission peaks were 0.15 to 0.9 eV too low.", "No run was made at a negative charge, since the search stops where PBEsol shows no level of the defect's own for more electrons, so such a state isn't ruled out.", "These numbers aren't settled, and are only for information. With the Fermi level at the valence-band top, the formation energy came out at 2.87 eV at a charge of +2.", "O₂ is taken as no richer than at 1000 K and 1 bar, and all else is at 0 K. No growth is in equilibrium with so unstable a crystal. Its own atoms' chemical potentials are on average 0.05 eV higher than those that are used, and one element's may be several times that, which would shift the formation energies, but not the levels.", "The remaining notes are on the crystal's structure and ground state.", "Learned potentials relaxed some other structures of this formula and put them higher, and DFT didn't calculate them, so one may still be lower."]}, "run_times": {"this_property": ["Our DFT code, r²SCAN single point (28 atoms, 36 k-points): 11 s on 16 vCPUs (AMD EPYC).", "Our DFT code, HSE06 single point with band energies (28 atoms, 48 k-points, bands at 4 k-points): 4.4 min on 32 vCPUs (AMD EPYC).", "Our DFT code, r²SCAN single point with band energies (28 atoms, 60 k-points, bands at 4 k-points): 11 s on 16 vCPUs (AMD EPYC).", "Our DFT code, r²SCAN DFPT Γ-point phonons, permittivity and Born charges with their ground state (28 atoms, 72 k-points, further k-points of its own for the field's response): 3.0 min on 16 vCPUs (AMD EPYC).", "pydefect, finite-size charge corrections, 9 runs: 2 to 4 s each on 4 vCPUs (AMD EPYC), summing to 24 s.", "Its runs, timed or not, include those on the perfect crystal, and any on an element, but not those behind its hull of competing phases."]}}